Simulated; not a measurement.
{"formula": "Sr2CaMoO6", "space_group": "P2_1/c", "property": "surface energy and band edges", "of": {"face": "(0 0 1)", "terminations": ["2 O, with CaMo at 0.36 Å beneath it as cut", "O, with 2 Sr at 0.19 Å beneath it as cut"]}, "method": {"name": "r²SCAN on a slab, with HSE06 for the band edges that are marked so", "program": "dft", "known_error": "In our tests on ten faces, ionisation energies were on average 0.4 eV off in HSE06 and 0.8 in r²SCAN, and up to 1.1 and 1.7 too low (MgO), and seven faces' affinities 0.3 and 0.4 eV off on average, and up to 0.9 and 1.2; the surface energy is untested."}, "notes": ["The band edges are the crystal's own, and leave out the face's states in the gap, which either side may hold.", "The cut breaks 17.8 Sr–O (2.52 to 2.90 Å), 3.0 Ca–O (2.29 Å) and 3.0 Mo–O (1.92 Å) bonds per nm², for the two new faces together.", "The slab's two sides differ, so its energy and stress are their means, and any pair of numbers is in the order of the terminations.", "The slab is bare and stoichiometric. A learned potential (PET-OMat) chose its cut and starting positions, from which r²SCAN relaxed it, with its middle held. A reconstruction may have been missed.", "The remaining notes are on the crystal's structure and ground state.", "The gap in r²SCAN is typically 20 to 30% too narrow, by our tests."], "values": {"mean_surface_energy_J_per_m2": 1.01, "ionisation_energy_eV": [6.06, 4.81], "electron_affinity_eV": [3.28, 2.04], "ionisation_energy_hse06_eV": [6.77, 5.53], "electron_affinity_hse06_eV": [2.98, 1.74], "filled_surface_states_above_valence_top_eV": 0.6, "mean_tensile_surface_stress_averaged_over_directions_N_per_m": 0.9, "outer_atoms_move_out_from_slab_middle_A": [{"O": {"least": -0.44, "greatest": 0.33}}, {"O": -0.01}]}, "structure": {"cell": {"a": 5.749, "b": 5.871, "c": 9.979, "beta": 124.98}, "sites": [["Sr", "4e", 0.2583, 0.044, 0.7486], ["Ca", "2a", 0, 0, 0], ["Mo", "2d", 0.5, 0, 0.5], ["O", "4e", 0.191, 0.0268, 0.2733], ["O", "4e", 0.2714, 0.687, 0.04], ["O", "4e", 0.3644, 0.2322, 0.0475]], "relaxed_in": "r²SCAN", "starting_structure": "a measured one from the Crystallography Open Database", "slab": {"atoms": 60, "thickness_A": 24.5, "surface_cell": {"a": 5.75, "b": 5.87, "gamma": 90.0}}}, "ground_state": {"method": "r²SCAN", "program": "dft", "energy_above_hull_meV_per_atom": 0, "magnetic_order": "none"}, "run_times": {"this_property": ["The learned potential PET-OMat, first guess at the structure, which DFT may not use (20 atoms): 7 s on 4 vCPUs (AMD EPYC).", "The learned potential PET-OMat, screening and relaxations of candidate slabs, 4 runs (at most 128 atoms): from 2.0 min (1 face) to 9.0 min (14 faces) on 16 vCPUs, summing to 16 min.", "r²SCAN single point, 6 runs (cell with vacuum): from 18 s (40 atoms, 9 k-points) to 48 s (60 atoms, 16 k-points) on 16 vCPUs (AMD EPYC), summing to 3.1 min.", "r²SCAN single point, 2 runs (40 atoms, 6 k-points, cell with vacuum): 35 to 39 s each on 4 vCPUs (AMD EPYC).", "r²SCAN single point, 5 runs: from 19 s (20 atoms, 60 k-points) to 3.3 min (40 atoms, 12 k-points, cell with vacuum) on 4 vCPUs, summing to 7.2 min.", "r²SCAN relaxation in a fixed cell (40 atoms, 9 k-points, cell with vacuum, 10 steps): 57 s on 16 vCPUs (AMD EPYC).", "r²SCAN relaxation in a fixed cell (40 atoms, 6 k-points, cell with vacuum, 8 steps): 59 s on 4 vCPUs (Intel Xeon 6975P-C).", "r²SCAN relaxation in a fixed cell, 4 runs (cell with vacuum): from 25 s (40 atoms, 6 k-points, 8 steps) to 42 s (60 atoms, 9 k-points, 8 steps) on 16 vCPUs (AMD EPYC), summing to 2.4 min.", "r²SCAN single point with band energies, 3 runs (60 atoms, cell with vacuum): from 64 s (12 k-points, bands at 22 k-points) to 2.1 min (16 k-points, bands at 38 k-points) on 16 vCPUs (AMD EPYC), summing to 4.5 min.", "r²SCAN single point with band energies, 2 runs (20 atoms, bands at 1 k-point): 8 s (30 k-points) and 11 s (36 k-points) on 4 vCPUs (AMD EPYC).", "HSE06 single point with band energies (20 atoms, 36 k-points, bands at 6 k-points): 27 s on 16 vCPUs (AMD EPYC).", "HSE06 single point, 3 runs (40 atoms, cell with vacuum): from 55 s to 88 s (both of those: 6 k-points) on 16 vCPUs (AMD EPYC), summing to 3.5 min.", "Together these used 8.9 vCPU-hours.", "These runs were for 3 cuts of its faces together."]}}